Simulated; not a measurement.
{"formula": "Co2HfSi", "space_group": "Cmcm", "property": "Bader charges", "method": {"name": "r²SCAN, with Bader's analysis of the density", "program": "our DFT code", "known_error": "In our tests on over 100 crystals, our DFT code's and VASP's mean charges of an element differed by 0.01 e in the median, and by about 0.3 e at most, in perchlorates, where our DFT code's match a calculation with all the electrons."}, "notes": ["A Bader charge is not an oxidation state: in a salt it's usually smaller, and in an alloy it also counts how the atoms share the space.", "Our own script averages the atoms' charges, and gives any maximum of the density on a bond between two like atoms of a non-metal or metalloid to those atoms.", "The values leave out spin–orbit coupling.", "The remaining notes are on the crystal's structure and ground state.", "r²SCAN puts the magnetic metals Cr, Fe and Co too low in energy beside many of their compounds, so one that has been made can seem unstable, most of all where that element is among its competing phases.", "r²SCAN can choose the wrong magnetic order, or give one to a crystal that really has none."], "caution": "The crystal's structure or ground state is in some doubt; see the notes after the results.", "values": {"mean_charges_e": {"Co": -0.66, "Hf": 1.61, "Si": -0.28}, "mean_basin_volumes_Å3": {"Co": 13.8, "Hf": 12.9, "Si": 13.3}}, "structure": {"cell": {"a": 3.189, "b": 9.952, "c": 6.793}, "sites": [["Co", "8f", 0, 0.1405, 0.0478], ["Hf", "4c", 0, 0.4632, 0.25], ["Si", "4c", 0, 0.7382, 0.25]], "relaxed_in": "r²SCAN", "starting_structure": "a calculated one from the Alexandria database"}, "ground_state": {"method": "r²SCAN", "program": "our DFT code", "energy_above_hull_meV_per_atom": 50, "magnetic_order": "antiferromagnetic"}, "notes_on_the_results": {"notes": ["The remaining notes are on the crystal's structure and ground state.", "Calculated moments can open a gap as narrow as this crystal's in one that is really a metal, as r²SCAN's do in TaSe₂, though a real gap may also be wider."]}, "run_times": {"this_property": ["Our DFT code, r²SCAN single point with Bader charges (8 atoms, 864 k-points, spin-polarised): 78 s on 16 vCPUs (AMD EPYC)."]}}